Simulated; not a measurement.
{"formula": "Ba2CuSb2", "space_group": "C2/m", "property": "Mössbauer parameters", "of": {"nucleus": "121Sb"}, "method": {"name": "r²SCAN+rVV10", "program": "dft", "known_error": "In our tests its isomer shifts missed 16 measured ones by 0.5 mm/s on average, and its quadrupole couplings missed 83 measured ones of various elements, three of them Sb's, by 10% in the median."}, "notes": ["The parameters are for atoms at rest. Velocities are for the γ ray of 37.13 keV. The coupling is eQVzz, for the ground level's tabulated quadrupole moment Q of −543 mb (Stone, IAEA, INDC(NDS)-0833, 2021). A site's number counts its element's sites in the structure's order.", "The isomer shift is against InSb, from the density at the nucleus by a straight line that is fitted to the measured shifts of 16 sites. In our tests that line put InSb itself at +0.47 mm/s, and not at zero. How well it ranks similar crystals hasn't been tested.", "Spin–orbit coupling is left out, which can move the gradients at and beside Sb. In our tests it moved some heavy elements' by next to nothing, and Bi's in Bi₂Se₃ by over half."], "caution": "The crystal's structure or ground state is in some doubt; see the notes after the results.", "values": {"sites": {"Sb1": {"isomer_shift_mm_per_s": 0.89, "quadrupole_coupling_mm_per_s": -15.27, "Vzz_1e21_V_per_m2": 34.8, "asymmetry": 0.41, "Vzz_axis": "at 63° to its shortest bond (to Cu)"}, "Sb2": {"isomer_shift_mm_per_s": 1.22, "quadrupole_coupling_mm_per_s": -4.88, "Vzz_1e21_V_per_m2": 11.1, "asymmetry": 0.55, "Vzz_axis": "towards a neighbouring Cu"}}, "mean_isomer_shift_mm_per_s": 1.06}, "structure": {"cell": {"a": 12.474, "b": 4.623, "c": 12.083, "beta": 109.46}, "sites": [["Ba", "4i", 0.0842, 0, 0.4068], ["Ba", "4i", 0.3095, 0, 0.8579], ["Cu", "4i", 0.4212, 0, 0.1774], ["Sb", "4i", 0.047, 0, 0.9045], ["Sb", "4i", 0.3466, 0, 0.3521]], "relaxed_in": "r²SCAN+rVV10", "starting_structure": "a calculated one from the Alexandria database"}, "ground_state": {"method": "r²SCAN+rVV10", "program": "dft", "energy_above_hull_meV_per_atom": 30, "magnetic_order": "none"}, "notes_on_the_results": {"notes": ["By Löwdin's projections, Sb1's valence shell holds 1.56 s and 3.80 p electrons, of which the p orbital along the axis of Vzz holds 0.99 electrons, and the two across it 1.40 each on average; Sb2's valence shell holds 1.53 s and 3.97 p electrons, of which the p orbital along the axis of Vzz holds 1.29 electrons, and the two across it 1.34 each on average. These counts move charge from anions to cations, so they compare only between sites with like neighbours, and to about 0.03 electron. In our tests such counts followed large changes of a gradient, but not always those of about 10%. In a few test crystals an s electron was worth about −19 mm/s of shift, and a p electron +1.", "The remaining notes are on the crystal's structure and ground state.", "The ground state's bands, in r²SCAN+rVV10, touch or overlap only slightly, and that functional can close a real gap."]}, "run_times": {"this_property": ["r²SCAN+rVV10 single point with electric field gradients, 2 runs (10 atoms): 32 s (675 k-points) and 47 s (1,296 k-points) on 16 vCPUs (AMD EPYC).", "r²SCAN+rVV10 single point (10 atoms, 288 k-points): 24 s on 16 vCPUs (AMD EPYC).", "Together these used 27 vCPU-minutes."]}}